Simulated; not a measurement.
{"step": "SiH3Cl* → SiH2Cl* + H*", "covered_by": "PF3*, 3 in the cell, or 2.9 a nm²", "face": "δ-Ni₂Si(100)", "about": "Part of a network of reactions for the thermal atomic layer deposition of Ni2Si on itself. The slab was cut from the crystal at rev-vdW-DF2's lattice (a = 5.016, b = 3.715, c = 7.040 Å), and is 6.9 Å thick, with its lowest 44% of atoms held and Ni outermost. In rev-vdW-DF2 it had the lowest surface energy, by only 1 to 3%, of 57 endings of 9 low-index faces that aren't polar, each in its smallest cell, at chemical potentials midway between those of the film's equilibria with its two neighbouring solids. In rev-vdW-DF2's tests of this slab with Cl, CO and an adatom, a finer k-mesh than the energies' moved an energy of adsorption by up to 0.007 eV (0.5%), a wider cell (where the site was the same) by 0.009 eV (0.7%), and more held layers by 0.07 eV (5.0%), where the percentages are of those energies' mean size. The film is taken to be this form of the crystal, though it may grow in another, or be amorphous.", "method": "Plane-wave PAW DFT in our DFT code. rev-vdW-DF2 made the structures and vibrations, from starts that learned potentials proposed, and r²SCAN+rVV10, optB88-vdW and RPBE are single points on those structures. optB88-vdW is close kin to rev-vdW-DF2, so their agreement shows little. RPBE has no dispersion, so it binds large fragments too weakly, to the slab and to each other. A star marks what is adsorbed. Energies are electronic, with no zero-point energy unless they say so. PET-MAD ran with D3 dispersion. The slab is Ni48Si24, with its lowest 32 atoms held, in a cell of 1.05 nm² by 22.5 Å, with a dipole correction. Its k-mesh is 2×2 shifted for structures and 3×3 for energies, which are extrapolated from a Gaussian smearing of 0.2 eV. Each energy had a search for lower electronic states. rev-vdW-DF2's also tested for a magnet, and the other methods have spin only where it found one. In a bond or a structure the slab's atoms are marked (s) and the layer's (l), and z is from the slab's highest atom under the layer alone. Atoms count as bonded within 1.22 times the sum of their covalent radii plus 0.1 Å, and hollows of different stacking aren't told apart. Wavenumbers are with the slab held still, so by the reduced mass the stretch of a bond to one of its atoms is too low, by up to about half where that atom is much the lighter. The layer is held still too, so the stretch of a heavy atom's bond to one of its light atoms can be several times too low. The layer's copies are spectators, and whatever the equation names is added to them. Every structure has that same count, which stay whole on the slab but are arranged anew, and its energy is taken against the layer alone, as its own search arranged it, which needn't be the lowest way. What is added can squeeze the spectators into the rest of a small cell, which can cost more than on a wide face at this coverage. Only a metal atom that is added, bare or in a complex, may bond to spectators, and not if one of its ligands is their like. Any other bond to one counts as another species, and so as another step. Whether such a layer would form, or last at a process's temperature, isn't tested here. Each reactant and product is at its lowest found, in a cell of its own with the whole layer. But SiH3Cl* was sought by landing the free molecule, so a lower form may lie behind a barrier. A path may pass through such a form, and the values still count from the given one.", "the_layer_alone_in_rev-vdW-DF2": {"copies_by_their_bonds": {"P to 1 Ni": 3}}, "search": "The learned potential PET-MAD began 18 scans and 40 guesses with the bonds half made, tried tops in 80 further arrangements of the spectators, and refined the lowest. DFT tried 3 of its lowest paths, and a lower one may exist. Moves between sites, of the spectators too, are taken to be faster than the step.", "known_errors": ["Against 15 barriers of small molecules on Ru, Rh, Ir and NiAl, derived from measurements (three are those of functionals that match molecular beams, one of them RPBE), the mean absolute error was 0.41 eV (46% of the mean size) in rev-vdW-DF2, 0.50 (55%) in r²SCAN+rVV10, 0.35 (39%) in optB88-vdW and 0.16 (18%) in RPBE. On average rev-vdW-DF2 put the 7 from the gas 0.56 eV (77%) too low, the 5 splittings on the surface 0.29 eV (31%) too low and the 3 recombinations 0.28 eV (22%) too high. In rev-vdW-DF2, 29 differences between them of over 0.2 eV (0.87 on average) were 58% off, and 86% had the right sign. So rev-vdW-DF2 missed our pass mark (0.2 eV and 25%, with differences under 50% off and 85% right in sign). RPBE met it. Trends between faces are barely tested. No measured case had a halogen, a precursor or a large ligand, or was on Mo or a silicide.", "That check is of clean faces. Among spectators only two values were checked, water's binding among O on Ru and CO's barrier to burning among O on Rh (with 0.44 of a layer, against the measured 0.5), and the mean absolute error was 0.18 eV (20% of the mean size) in rev-vdW-DF2, 0.33 (37%) in r²SCAN+rVV10, 0.18 (21%) in optB88-vdW and 0.27 (30%) in RPBE. These are too few for a pass.", "A lower arrangement may exist. A fragment that is no step's reactant has seldom had such a start.", "Of 161 random states and tops on covered faces, a search twice as long from another seed found one lower by over 0.1 eV for 29 (18%), by 1.12 eV at most, and only a higher one for 25. It found one for 1 of the 2 that had none.", "In 14 random cases with no spin in the narrower cells, VASP's r²SCAN+rVV10 gave the saddles' heights over their two ends within 0.008 eV of this program's on average (1.0% of their mean size), and 0.04 eV at worst."], "outcome": "The top is a saddle that was converged on DFT's forces, with a negative curvature along its mode. DFT relaxations from its two sides gave the structures before and after it. Those could stop at 0.05 eV/Å, so either may be a shelf and no true minimum.", "top_above_the_reactants_eV": {"covered": {"rev-vdW-DF2": 0.0, "r²SCAN+rVV10": 0.0, "optB88-vdW": 0.01, "RPBE": 0.0, "range": "0.01 eV, of values near zero (0.01 eV without RPBE)"}, "clean": {"rev-vdW-DF2": 0.04, "r²SCAN+rVV10": 0.04, "optB88-vdW": 0.05, "RPBE": 0.05}}, "top_above_the_free_molecule_eV": {"covered": {"rev-vdW-DF2": -1.61, "r²SCAN+rVV10": -1.83, "optB88-vdW": -1.57, "RPBE": -0.84, "range": "0.99 eV, 68% of their mean size (0.26 eV without RPBE)", "signs": "agree"}, "clean": {"rev-vdW-DF2": -1.8, "r²SCAN+rVV10": -2.08, "optB88-vdW": -1.65, "RPBE": -1.02}}, "top_above_the_products_eV": {"covered": {"rev-vdW-DF2": 0.38, "r²SCAN+rVV10": 0.49, "optB88-vdW": 0.25, "RPBE": 0.14, "range": "0.35 eV, 111% of their mean size (0.24 eV without RPBE)"}, "clean": {"rev-vdW-DF2": 0.41, "r²SCAN+rVV10": 0.53, "optB88-vdW": 0.29, "RPBE": 0.41}}, "reaction_energy_eV": {"covered": {"rev-vdW-DF2": -0.38, "r²SCAN+rVV10": -0.49, "optB88-vdW": -0.24, "RPBE": -0.14, "range": "0.35 eV, 112% of their mean size (0.25 eV without RPBE)", "signs": "agree"}, "clean": {"rev-vdW-DF2": -0.38, "r²SCAN+rVV10": -0.49, "optB88-vdW": -0.24, "RPBE": -0.37}}, "rise_of_the_top_from_the_clean_face_eV": {"rev-vdW-DF2": 0.19, "r²SCAN+rVV10": 0.25, "optB88-vdW": 0.08, "RPBE": 0.18, "range": "0.17 eV, 97% of their mean size (0.17 eV without RPBE)", "signs": "agree"}, "entrance": "PET-MAD pressed the molecule through the layer onto the slab and lifted it off in several ways, and DFT relaxed only the highest point of the lowest one or two, with the height of its centre held and springs that keep its bonds from stretching far, which can raise it. A point whose layer then moved by over 0.8 Å is passed over, so the easiest way in may be lower. It lay 5.4 Å from the slab, and at -0.13 eV against the free molecule in rev-vdW-DF2. So no clear barrier over the gas was seen, but the potential may hide one further in. The layer moved by up to 0.7 Å in that relaxation, so a point further in may lie higher.", "rates": {"about": "By transition-state theory, at kT/h over the highest in free energy of the top and the two sides, with no tunnelling, diffusion or count of equivalent paths. Where two fragments meet, a constant is per site, and is to be multiplied by both coverages. The adsorbate's atoms vibrate harmonically on a rigid slab, with imaginary modes and those under 50 cm⁻¹ raised to that, which understates the entropy of what is loosely bound. They leave out the layer's own vibrations and the entropy of its arrangements.", "°C": [200, 300, 400], "forward": {"rev-vdW-DF2_zero_point_change_to_the_top_eV": -0.03, "rev-vdW-DF2_prefactor_over_the_top_at_300_°C_per_s": "6.5e+12", "log10_rate_constant_per_s": {"rev-vdW-DF2": [13.0, 13.1, 13.1], "r²SCAN+rVV10": [13.0, 13.1, 13.1], "optB88-vdW": [13.0, 13.0, 13.0], "RPBE": [13.0, 13.1, 13.1], "range": [0.0, 0.1, 0.1], "range_without_RPBE": [0.0, 0.1, 0.1]}}, "backward": {"rev-vdW-DF2_zero_point_change_to_the_top_eV": -0.01, "rev-vdW-DF2_prefactor_over_the_top_at_300_°C_per_s": "1.3e+13", "log10_rate_constant_per_s": {"rev-vdW-DF2": [9.0, 9.9, 10.4], "r²SCAN+rVV10": [7.8, 8.9, 9.5], "optB88-vdW": [10.5, 11.0, 11.4], "RPBE": [11.6, 12.0, 12.2], "range": [3.8, 3.1, 2.7], "range_without_RPBE": [2.7, 2.1, 1.9]}}, "from_the_gas": {"about": "Of an ideal gas that is trapped at every collision, and then either leaves or takes this step, on 15 sites a nm². It assumes a free way to where the path begins, which may be a ready hole in the layer, so the real chance may be orders of magnitude lower.", "collisions_per_site_and_s_at_10_Pa": [9900.0, 9000.0, 8300.0], "log10_chance_per_collision_if_the_way_in_is_free": {"rev-vdW-DF2": [0.0, 0.0, 0.0], "r²SCAN+rVV10": [0.0, 0.0, 0.0], "optB88-vdW": [0.0, 0.0, 0.0], "RPBE": [0.0, 0.0, 0.0], "range": [0.0, 0.0, 0.0], "range_without_RPBE": [0.0, 0.0, 0.0]}}}, "in_rev-vdW-DF2": {"apart": {"SiH3Cl*": "Si to 2 Ni; H to 1 Ni (×2)", "H*": "H to 2 Ni", "SiH2Cl*": "Si to 3 Ni and 1 Si; H to 1 Ni (×2)"}, "along_the_path": {"before": {"eV_against_the_top_on_the_structures_mesh": 0.0, "parting_Si1–H4_Å": 1.81, "bonded": "Si to 2 Ni; H to 1 Ni (×2)"}, "top": {"eV_against_the_top_on_the_structures_mesh": 0.0, "parting_Si1–H4_Å": 1.98, "bonded": "Si to 2 Ni; H to 1 Ni (×2)"}, "after": {"eV_against_the_top_on_the_structures_mesh": -0.02, "parting_Si1–H4_Å": 2.34, "bonded": "Si to 2 Ni; H to 1 Ni; H to 1 Ni and 1 Si"}}, "at_the_top": {"bonds_to_the_slab_Å": {"Si1–Ni(s)": [2.27, 2.27], "H3–Ni(s)": [1.59], "H4–Ni(s)": [1.53]}, "own_bonds_Å": {"Si1–H2": 1.49, "Si1–H3": 1.71, "Si1–Cl5": 2.08}, "bader_charge_e": 0.02, "bader_charges_e": {"Si1": 2.04, "H2": -0.62, "H3": -0.44, "H4": -0.22, "Cl5": -0.73}, "work_function_eV": {"the_layer_alone": 5.45, "with_it": 5.48}, "wavenumbers_cm-1": "216i 56 93 138 221 312 460 500 516 690 779 1058 1592 1736 2176", "to_the_nearest_spectators_Å": ["Cl5–P(l) 3.62", "H3–P(l) 4.14", "Si1–P(l) 4.18"], "structure_Å": "Si1 0.00 0.00 1.65; H2 -0.75 1.00 2.45; H3 -1.11 -1.31 1.61; H4 1.25 1.30 0.86; Cl5 1.46 -0.74 2.93; Ni(s) 0.74 0.60 -0.40; Ni(s) -0.98 -1.24 0.03; P(l) 1.72 -4.24 2.02; P(l) -3.90 -4.35 1.73; P(l) -3.95 1.33 2.04"}}, "doubts": ["Some of these results are doubtful; see the notes after them."], "notes_on_the_results": {"doubts": ["In rev-vdW-DF2 2 of 7 starts of SiH3Cl* didn't stay as they were. The lowest of those became SiH2Cl* + H*, 0.05 eV below the given state, which may be short-lived.", "On PET-MAD 8 of 56 starts of SiH3Cl* broke up, so it may split where it reaches the slab, as most of those starts put it in a ready hole in the layer. Its state is only the lowest that stayed whole.", "On PET-MAD 8 of 40 starts of SiH3Cl* on the clean face broke up, so it may split as it lands. Its state is only the lowest that stayed whole."]}, "run_times": ["a search for a fragment's layers with the learned potential PET-MAD (120 atoms): 4,139 s on 16 vCPUs (AMD EPYC).", "anneals by molecular dynamics, and relaxations with a learned potential, and not DFT (84 atoms): 119 s on one shared H100.", "relaxations with a learned potential, and not DFT (84 atoms): 1 s on one shared H100.", "rev-vdW-DF2 relaxation of a slab in our DFT code, 5 runs (84 atoms): 105 to 394 s each on 16 vCPUs (AMD EPYC, Intel Xeon).", "rev-vdW-DF2 single point on a slab in our DFT code, with a search for lower electronic states, 3 runs (84 to 89 atoms): 38 to 391 s each on 16 vCPUs (AMD EPYC).", "a search for a fragment's poses with the learned potential PET-MAD (77 atoms): 383 s on 16 vCPUs (AMD EPYC).", "a search for a step's saddles with the learned potential PET-MAD, 2 runs (77 to 89 atoms): 517 to 1,501 s each on 16 vCPUs (AMD EPYC).", "a search for a fragment's poses among spectators with the learned potential PET-MAD (89 atoms): 800 s on 16 vCPUs (AMD EPYC).", "rev-vdW-DF2 search for a saddle and its ends in our DFT code, with the learned potential PET-MAD choosing the steps (89 atoms): 576 s on 16 vCPUs (Intel Xeon).", "r²SCAN+rVV10 single point on a slab in our DFT code, with a search for lower electronic states, 2 runs (84 to 89 atoms): 163 to 178 s each on 16 vCPUs (AMD EPYC).", "optB88-vdW single point on a slab in our DFT code, with a search for lower electronic states, 2 runs (84 to 89 atoms): 49 to 66 s each on 16 vCPUs (AMD EPYC).", "RPBE single point on a slab in our DFT code, with a search for lower electronic states, 2 runs (84 to 89 atoms): 46 to 80 s each on 16 vCPUs (AMD EPYC, Intel Xeon).", "rev-vdW-DF2 force constants of an adsorbate by finite differences in our DFT code (89 atoms): 358 s on 16 vCPUs (AMD EPYC)."]}